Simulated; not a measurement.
{"formula": "CaRuIrSi2", "space_group": "I-4m2", "property": "optical response and colour of a metal", "method": {"name": "r²SCAN", "program": "dft", "known_error": "In our tests on 21 metals, its reflectance near 633 nm missed the measured one by 4 percentage points in the median, but by 19 to 28 in copper, TiN and AuAl₂, and in an earlier test by 38 in VN."}, "notes": ["The spectrum is that of independent particles, without local fields or spin–orbit coupling. The free electrons' damping isn't calculated, but taken as 0.1 eV. The transitions between bands are smeared by 0.1 eV, and their lifetimes, which would smooth peaks and dips, are left out.", "A reflectance is a flat surface's at normal incidence, and the colour is that of its mirror reflection in daylight. They and ε are means over polarisations. The film is free-standing and has that mean ε, and the sunlight is AM1.5G. The sphere is far smaller than the wavelength, and a value for a range is a mean over photon energy.", "The lowest plasmon is taken as the first energy at which ε₁ rises through zero with an ε₂ under 2, or under 5 if that zero is sharp. The strongest peak of energy loss can lie far higher. Over 8 eV ε₁ often grazes zero, so the plasmon can be many eV wide, and another zero could have counted. Its energy hasn't been tested against measurement."], "values": {"unscreened_plasma_energy_of_free_electrons_eV": 3.95, "least_unscreened_plasma_energy_over_polarisations_eV": 3.7, "polarisation_of_plasmon_and_onset": "along c", "lowest_plasmon_eV": 14.96, "interband_onset_eV": null, "reflectance_percent": {"450 nm": 37, "550 nm": 49, "633 nm": 49, "650 nm": 49}, "permittivity_at_633_nm": {"ε1": 3.6, "ε2": 18}, "interband_ε2": {"0.5 eV": 26, "0.75 eV": 19, "1 eV": 14, "1.25 eV": 16, "1.5 eV": 17, "2 eV": 17, "3 eV": 10, "5 eV": 7.0}, "colour_CIELAB": {"L*": 75, "a*": -3, "b*": 10, "C*": 11}, "sunlight_absorbed_by_an_opaque_piece_percent": 51, "daylight_through_a_10_nm_film_percent": 29, "width_of_hyperbolic_range_eV": 0.0, "absorption_of_a_small_sphere_in_water_um2_per_um3": {"400 to 700 nm": 18, "700 to 1350 nm": 6.7}, "mean_interband_ε2_from_800_to_2500_nm": 18}, "structure": {"cell": {"a": 4.146, "c": 9.757}, "sites": [["Ca", "2a", 0, 0, 0], ["Ru", "2c", 0, 0.5, 0.25], ["Ir", "2d", 0, 0.5, 0.75], ["Si", "4e", 0, 0, 0.3683]], "relaxed_in": "r²SCAN", "starting_structure": "a calculated one from the Open Quantum Materials Database"}, "ground_state": {"method": "r²SCAN", "program": "dft", "energy_above_hull_meV_per_atom": 0, "magnetic_order": "none"}, "notes_on_the_results": {"notes": ["The free electrons' plasma energy is 3.95 eV (3.7 across c and 4.4 along c). The plasmon is given for light polarised along c, where the crystal conducts best. That polarisation's ε₁ first rises through zero at 1.52 eV, but with an ε₂ of 14 that is too damped to count as a plasmon. The lowest zero that is sharp, or has little loss, is the plasmon at 14.96 eV.", "Up to 8 eV, the mean ε₂ of the transitions between bands has a local peak of 19 at 1.4 eV. For light polarised along c, the ε₂ of the transitions between bands is already over 1 at 0.3 eV, the lowest energy that is looked at, so no onset is given. A clear window, in which it stays under 1 just above the plasmon, is looked for only where the plasmon lies under 5 eV.", "At 633 nm, by axis, ε is 5.8 + 20i across c and −0.85 + 12i along c. Depending on the polarisation, it reflects 50% across c and 47% along c, a contrast of 3 points.", "The absorption of a small sphere of it in water has no strong, clear peak between 0.5 and 5 eV, but rises to 50 μm² per μm³ by 5 eV. The sphere's plasmon needs ε₁ near −3.5 and a small ε₂.", "From 0.90 eV to 1.52 eV, ε₁ is negative for one polarisation and positive for another, and that is the widest of several such stretches. But to count as hyperbolic it has to be larger in size than ε₂ in both, and no such range is 0.05 eV wide. Within that stretch it comes nearest at 1.05 eV, where ε is 6.8 + 15i across c and −7.7 + 17i along c."]}, "run_times": {"this_property": ["r²SCAN single point with independent-particle optics (5 atoms, 864 k-points, 41 empty bands): 5.8 min on 4 vCPUs (AMD EPYC)."]}}